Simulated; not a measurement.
{"formula": "Ta2Rh3Pd3", "space_group": "Pmmm", "property": "plasma frequency and Fermi velocity", "method": {"name": "r²SCAN", "program": "The DFT code and BoltzTraP2 26.3.1", "known_error": "In our tests on 28 metals, its plasma frequencies missed the measured ones by 13% in the median and were mostly too high, most of all in the magnets Fe and FeSn, at 1.7 and 2.6 times the measured."}, "notes": ["BoltzTraP2 interpolated the bands from 5202 irreducible k-points. The sums over the Fermi surface are at 300 K, without spin–orbit coupling. The plasma frequency is Drude's, unscreened. All electrons are taken to have one mean free path λ, which isn't calculated. Correlations that make electrons heavier are left out."], "values": {"plasma_frequency_eV": 3.54, "rms_fermi_velocity_1e5_m_per_s": 4.0, "resistivity_times_mean_free_path_1e-16_ohm_m2": 18.9, "lowest_plasma_frequency_eV": 3.15, "highest_plasma_frequency_eV": 3.88, "resistivity_times_mean_free_path_along_best_axis_1e-16_ohm_m2": 14.5, "resistivity_times_mean_free_path_along_worst_axis_1e-16_ohm_m2": 26.4}, "structure": {"cell": {"a": 3.907, "b": 3.968, "c": 7.635}, "sites": [["Ta", "2q", 0, 0, 0.2442], ["Rh", "1b", 0.5, 0, 0], ["Rh", "1d", 0.5, 0, 0.5], ["Rh", "1e", 0, 0.5, 0], ["Pd", "1g", 0, 0.5, 0.5], ["Pd", "2t", 0.5, 0.5, 0.249]], "relaxed_in": "r²SCAN", "starting_structure": "a calculated one from the Alexandria database"}, "ground_state": {"method": "r²SCAN", "program": "dft", "energy_above_hull_meV_per_atom": 23, "magnetic_order": "none"}, "notes_on_the_results": {"notes": ["The plasma frequency is 3.88 eV along b, 3.55 along a and 3.15 along c, with a root mean square of 3.54. On their own k-mesh, these sums have 0.44 states per eV and atom at the Fermi level.", "The resistivity times λ is 14.5 × 10⁻¹⁶ Ω m² along b, 19.2 along a and 26.4 along c, with a harmonic mean of 18.9."]}, "run_times": {"this_property": ["r²SCAN single point with band energies (8 atoms, 392 k-points, bands at 122 k-points): 22 s on 4 vCPUs (AMD EPYC).", "r²SCAN single point with band energies, 13 runs (8 atoms, 392 k-points): from 10 s (bands at 300 k-points) to 21 s (bands at 1,040 k-points) on 16 vCPUs, summing to 3.4 min.", "BoltzTraP2, band interpolation and Boltzmann transport, 4 runs (8 atoms, 8 bands): from 6 s (122 irreducible k-points) to 19 s (1,872 irreducible k-points) on 4 vCPUs (AMD EPYC), summing to 40 s.", "BoltzTraP2, band interpolation and Boltzmann transport (8 atoms, 8 bands, 5,202 irreducible k-points): 86 s on 32 vCPUs (Intel Xeon).", "Together these used 1.7 vCPU-hours."]}}